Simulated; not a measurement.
{"formula": "TaFeSi", "space_group": "Cmcm", "property": "Bader charges", "method": {"name": "r²SCAN, with Bader's analysis of the density", "program": "our DFT code", "known_error": "In our tests on over 100 crystals, our DFT code's and VASP's mean charges of an element differed by 0.01 e in the median, and by about 0.3 e at most, in perchlorates, where our DFT code's match a calculation with all the electrons."}, "notes": ["A Bader charge is not an oxidation state: in a salt it's usually smaller, and in an alloy it also counts how the atoms share the space.", "Our own script averages the atoms' charges, and gives any maximum of the density on a bond between two like atoms of a non-metal or metalloid to those atoms.", "Electrons between the atoms, as in an electride, count as an atom's unless the density has a maximum there.", "The values leave out spin–orbit coupling.", "The remaining notes are on the crystal's structure and ground state.", "r²SCAN puts the magnetic metals Cr, Fe and Co too low in energy beside many of their compounds, so one that has been made can seem unstable, most of all where that element is among its competing phases.", "r²SCAN can give a metal moments that are too large, or that the real one lacks, and can choose the wrong order."], "caution": "The crystal's structure or ground state is in some doubt; see the notes after the results.", "values": {"mean_charges_e": {"Ta": 1.12, "Fe": -0.31, "Si": -0.81}, "mean_basin_volumes_Å3": {"Ta": 14.4, "Fe": 11.9, "Si": 14.2}}, "structure": {"cell": {"a": 3.67, "b": 9.091, "c": 4.846}, "sites": [["Ta", "4c", 0, 0.287, 0.25], ["Fe", "4a", 0, 0, 0], ["Si", "4c", 0, 0.5845, 0.25]], "relaxed_in": "r²SCAN", "starting_structure": "a calculated one from the Alexandria database"}, "ground_state": {"method": "r²SCAN", "program": "our DFT code", "energy_above_hull_meV_per_atom": 39, "magnetic_order": "antiferromagnetic"}, "notes_on_the_results": {"notes": ["The remaining notes are on the crystal's structure and ground state.", "The crystal lies 39 meV per atom above another structure of this formula, one from the Materials Project in space group Pnma.", "In its magnetic order, a distortion strains the crystal by up to 0.3% and shifts atoms by up to 0.01 Å, which is averaged out in the structure that is given."]}, "run_times": {"this_property": ["Our DFT code, r²SCAN single point with Bader charges (12 atoms, 540 k-points, spin-polarised): 65 s on 16 vCPUs (Intel Xeon)."]}}